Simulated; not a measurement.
{"formula": "Ti3Rh2In3", "space_group": "P-62m", "property": "surface energy and work function", "of": {"face": "(1 0 -1 0)", "terminations": ["TiIn, with In at 1.49 Å beneath it as cut", "In, with Rh at 0.61 Å beneath it as cut"]}, "method": {"name": "r²SCAN on a slab", "program": "dft", "known_error": "In our r²SCAN tests, work functions were 0.2 eV too low on average and up to 0.7 (37 faces of 16 crystals), and five elements' mean surface energies within 21% of measurement; compounds' are untested."}, "notes": ["The surface stress is rough: in our test on one face of a metal, it went from 0.8 to 1.9 N/m with the mesh and the thickness.", "The cut breaks 17.9 Ti–In (3.06 Å), 9.0 In–In (2.98 Å), 9.0 Ti–Rh (2.67 Å) and 4.5 Rh–In (2.84 Å) bonds per nm², for the two new faces together.", "The slab's two sides differ, so its energy and stress are their means, and any pair of numbers is in the order of the terminations.", "The slab is bare and stoichiometric. A learned potential (PET-OMat) chose its cut and starting positions, from which r²SCAN relaxed it, with its middle held. A reconstruction may have been missed, and no other thickness was tried."], "structure": {"cell": {"a": 7.276, "c": 3.069}, "sites": [["Ti", "3f", 0.4189, 0, 0], ["Rh", "2d", "1/3", "2/3", 0.5], ["In", "3g", 0.7635, 0, 0.5]], "relaxed_in": "r²SCAN", "starting_structure": "a calculated one from the Materials Project", "slab": {"atoms": 16, "thickness_A": 12.6, "surface_cell": {"a": 3.07, "b": 7.28, "gamma": 90.0}}}, "values": {"mean_surface_energy_J_per_m2": 1.52, "work_function_eV": [4.13, 4.51], "mean_tensile_surface_stress_averaged_over_directions_N_per_m": 1.4, "outer_atoms_move_out_from_slab_middle_A": [{"Ti": -0.36, "In": 0.14}, {"In": 0.08}]}, "ground_state": {"method": "r²SCAN", "program": "dft", "energy_above_hull_meV_per_atom": 0, "magnetic_order": "none"}, "notes_on_the_results": {"notes": ["Another cut of this face gives 1.49 J/m²."]}, "run_times": {"this_property": ["The learned potential PET-OMat, first guess at the structure, which DFT may not use (8 atoms): 9 s on 4 vCPUs (Intel Xeon).", "The learned potential PET-OMat, screening and relaxations of candidate slabs, 3 runs (at most 112 atoms): from 39 s (1 face) to 3.2 min (8 faces) on 16 vCPUs (AMD EPYC), summing to 4.6 min.", "r²SCAN relaxation in a fixed cell, 3 runs (cell with vacuum): from 57 s (24 atoms, 36 k-points, 4 steps) to 2.8 min (32 atoms, 36 k-points, 5 steps) on 4 vCPUs (Intel Xeon 6975P-C), summing to 5.5 min.", "r²SCAN single point, 6 runs: from 58 s (8 atoms, 1,584 k-points) to 4.0 min (24 atoms, 90 k-points, cell with vacuum) on 4 vCPUs, summing to 13 min.", "r²SCAN relaxation in a fixed cell, 2 runs (cell with vacuum): 28 s (32 atoms, 25 k-points, 4 steps) and 2.2 min (64 atoms, 15 k-points, 5 steps) on 16 vCPUs (AMD EPYC).", "r²SCAN single point, 3 runs: from 30 s (32 atoms, 64 k-points, cell with vacuum) to 2.8 min (64 atoms, 40 k-points, cell with vacuum) on 16 vCPUs (AMD EPYC), summing to 4.2 min.", "r²SCAN single point (8 atoms, 1,408 k-points): 31 s on 4 vCPUs (AMD EPYC).", "Together these used 4.4 vCPU-hours.", "These runs were for 5 cuts of its faces together."]}}